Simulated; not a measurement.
{"formula": "Ti3Ga2Al", "space_group": "C2/c", "property": "Bader charges", "method": {"name": "r²SCAN, with Bader's analysis of the density", "program": "our DFT code", "known_error": "In our tests on over 100 crystals, our DFT code's and VASP's mean charges of an element differed by 0.01 e in the median, and by about 0.3 e at most, in perchlorates, where our DFT code's match a calculation with all the electrons."}, "notes": ["A Bader charge is not an oxidation state: in a salt it's usually smaller, and in an alloy it also counts how the atoms share the space.", "Our own script averages the atoms' charges, and gives any maximum of the density on a bond between two like atoms of a non-metal or metalloid to those atoms.", "Electrons between the atoms, as in an electride, count as an atom's unless the density has a maximum there."], "caution": "The crystal's structure or ground state is in some doubt; see the notes after the results.", "structure": {"cell": {"a": 13.862, "b": 5.373, "c": 5.215, "beta": 102.37}, "sites": [["Ti", "4e", 0, 0.1269, 0.25], ["Ti", "8f", 0.1683, 0.3763, 0.5793], ["Ga", "8f", 0.1643, 0.1234, 0.0487], ["Al", "4e", 0, 0.6222, 0.25]], "relaxed_in": "r²SCAN", "starting_structure": "a calculated one from the Alexandria database"}, "values": {"mean_charges_e": {"Ti": 0.95, "Ga": -1.14, "Al": -0.58}, "mean_basin_volumes_Å3": {"Ti": 12.3, "Ga": 20.1, "Al": 17.9}}, "ground_state": {"method": "r²SCAN", "program": "our DFT code", "energy_above_hull_meV_per_atom": 45, "magnetic_order": "none"}, "notes_on_the_results": {"notes": ["The remaining notes are on the crystal's structure and ground state.", "Another structure of this formula, one built by analogy with a form of Ti₃VGa₂, in space group Cmmm, lies 39 meV per atom below the crystal."]}, "run_times": {"this_property": ["Our DFT code, r²SCAN single point with Bader charges (12 atoms, 480 k-points): 13 s on 16 vCPUs (AMD EPYC)."]}}